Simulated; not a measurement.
{"formula": "Ag2ZnO2", "space_group": "P4_32_12", "property": "relaxed structure and formation energy", "method": {"name": "r²SCAN", "program": "dft", "known_error": "On oxides and halides in our tests, it missed measured formation enthalpies by 0.07 eV per atom and volumes by 1% on average. Its competing phases and elements may have used any of our builds. Put on one zero, their energies agreed within 0.13 meV per atom in nine of ten, but about one magnetic run in fifty ended in another state."}, "notes": ["A learned potential took the relaxation's first steps, and DFT finished it. No distortion of lower symmetry was looked for, except any that an order of spins or orbitals brings, so the crystal may be unstable against one.", "The hull is built from a list of measured and predicted phases of these elements, in the same method. Most of those were relaxed by a learned potential and then loosely by DFT, which in a few left the potential's cell as it was.", "In our tests the cohesive energies of 22 transition metals missed by 0.4 eV per atom on average, and a compound carries its elements' errors in proportion.", "The formation energy is relative to fcc Ag, hcp Zn and O₂ molecules.", "Our list of phases has no other structure of this formula, so none was compared.", "r²SCAN puts Cu's and Ag's filled d levels too high, so such a compound's gap is typically 0.8 to 1.5 eV too narrow, and can close."], "caution": "Some of these results are doubtful; see the notes after them.", "structure": {"cell": {"a": 5.957, "c": 7.966}, "sites": [["Ag", "8b", 0.0033, 0.2549, 0.1238], ["Zn", "4a", 0.7873, 0.7873, 0], ["O", "8b", 0.118, 0.7553, 0.0434]], "relaxed_in": "r²SCAN", "before_relaxation": {"source": "a guess, made by putting other elements into another crystal's structure, and relaxing or resizing it with learned potentials", "space_group": "P4_32_12", "cell": {"a": 5.951, "c": 7.966}, "sites": [["Ag", "8b", 0.0032, 0.2552, 0.1238], ["Zn", "4a", 0.7925, 0.7925, 0], ["O", "8b", 0.122, 0.7553, 0.044]]}}, "values": {"formation_energy_eV_per_atom": -0.731, "energy_above_hull_meV_per_atom": 12, "cohesive_energy_eV_per_atom": 3.31, "band_gap_eV": 0.53, "gap_is_direct": true, "least_direct_gap_eV": 0.53, "density_g_per_cm3": 7.36, "volume_Å3_per_atom": 14.13, "magnetic_order": "none", "dimensions_of_bonding": 3, "is_polar": false, "nearest_neighbours_Å": {"Zn–O": 1.95, "Ag–O": 2.15}, "neighbours": {"Ag": "2 O at 2.15 and 2.16 Å (178° apart) and 6 Ag at 2.87 to 2.98 Å", "Zn": "4 O (2 at 1.95 and 2 at 2.01 Å) [ZnO₄ tetrahedron, angles 102 to 125°]", "O": "2 Zn at 1.95 and 2.01 Å and 2 Ag at 2.15 and 2.16 Å"}, "shortest_distances_of_other_pairs_Å": {"Ag–Zn": 3.22, "Zn–Zn": 3.61}, "lowest_mixture_of_other_formulas": [{"formula": "Ag2O", "space_group": "Pn-3m", "share_of_atoms": 0.6, "formation_energy_eV_per_atom": -0.148, "structure_is_from": "the Materials Project"}, {"formula": "ZnO", "space_group": "P6_3mc", "share_of_atoms": 0.4, "formation_energy_eV_per_atom": -1.636, "structure_is_from": "the Materials Project"}], "energy_above_that_mixture_meV_per_atom": 12}, "notes_on_the_results": {"notes": ["With a gap as narrow as this crystal's, r²SCAN can put the wrong valley lowest, as it does in Ge.", "Through its 4 O, Zn shares corners with 4 Zn (Zn–O–Zn 132°). That count leaves out Ag.", "The relaxed crystal is itself among the listed phases, one built by analogy with a form of Ag₂HgO₂.", "No moments survive from a start with parallel spins.", "The band gap is direct, at Γ."]}, "run_times": {"relaxation_and_ground_state": ["The learned potential PET-MAD, first guess at the structure, which DFT may not use (20 atoms): 16 s on 4 vCPUs (AMD EPYC).", "r²SCAN single point, 3 runs (20 atoms): from 33 s (36 k-points, spin-polarised) to 87 s (256 k-points) on 4 vCPUs (AMD EPYC), summing to 2.9 min.", "r²SCAN relaxation (20 atoms, 64 k-points, 6 steps): 12 s on 16 vCPUs (Intel Xeon).", "r²SCAN single point with band energies (20 atoms, 96 k-points, bands at 66 k-points): 25 s on 16 vCPUs (AMD EPYC).", "r²SCAN single point with band energies (20 atoms, 96 k-points, bands at 3 k-points): 29 s on 4 vCPUs (AMD EPYC).", "Together these used 25 vCPU-minutes."]}}